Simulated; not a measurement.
{"formula": "GdPt2Sn", "space_group": "P6_3/mmc", "property": "electric field gradients and quadrupole couplings", "method": {"name": "r²SCAN", "program": "dft", "known_error": "These runs use the DFT code's usual PAW data, as the ground state did."}, "notes": ["The gradients are for atoms at rest. Vzz is the tensor's principal value of largest size. A coupling is the size of eQVzz/h, for the isotope's tabulated quadrupole moment Q (Stone, IAEA, INDC(NDS)-0833, 2021).", "Spin–orbit coupling is left out, which can move the gradients at and beside Gd, Pt and Sn. In our tests it moved some heavy elements' by next to nothing, and Bi's in Bi₂Se₃ by over half.", "The gradient at Gd is less sure than the known error says: in our tests on three metals, Gd's was 0.4 to 1.6 times the measured one.", "We haven't compared a gradient at Pt with measurement, so the known error doesn't cover it.", "The gradients are those of the magnetic state, whose order, uneven filling of the orbitals or slight distortion can give a site a gradient or an asymmetry that the structure's symmetry forbids. Where it makes a site's atoms differ, the largest is given. An NQR line leaves out the hyperfine field of that order, which would split it.", "The remaining notes are on the crystal's structure and ground state.", "r²SCAN can choose the wrong magnetic order in a metal."], "caution": "Some of these results are doubtful; see the notes after them.", "structure": {"cell": {"a": 4.545, "c": 9.158}, "sites": [["Gd", "2c", "1/3", "2/3", 0.25], ["Pt", "4f", "1/3", "2/3", 0.5878], ["Sn", "2a", 0, 0, 0]], "relaxed_in": "r²SCAN", "starting_structure": "a measured one from the Crystallography Open Database"}, "values": {"sites": {"Gd": {"Vzz_1e21_V_per_m2": -7.82, "asymmetry": 0.0, "isotope": "155Gd", "quadrupole_coupling_size_MHz": 240, "highest_NQR_line_MHz": 120}, "Pt": {"Vzz_1e21_V_per_m2": -7.2, "asymmetry": 0.0, "Vzz_axis": "along c (towards a neighbouring Pt)"}, "Sn": {"Vzz_1e21_V_per_m2": 17.2, "asymmetry": 0.0}}}, "ground_state": {"method": "r²SCAN", "program": "dft", "energy_above_hull_meV_per_atom": 0, "magnetic_order": "ferromagnetic", "kind_of_order_is_decided_in_this_method": false}, "notes_on_the_results": {"notes": ["By Löwdin's projections in the DFT code, Pt's d orbitals hold 9.05 electrons, and dxy + dx²−y² − (dxz + dyz)/2 − dz² is −0.07, with z along the axis of Vzz. These counts move charge from anions to cations, so they compare only between sites with like neighbours, and to about 0.03 electron. A positive imbalance makes Vzz more positive, but uneven p orbitals, which aren't counted, often outweigh it.", "The gradient at Pt is what is left of large parts that cancel.", "At Gd and Sn, a coarser mesh of k-points may change the gradient by up to a quarter, or by 0.04 × 10²¹ V/m² where it is small.", "The remaining notes are on the crystal's structure and ground state.", "Learned potentials relaxed some other structures of this formula and put them higher, and DFT didn't calculate them, so one may still be lower.", "The magnetic order is undecided, since the lowest states are too close to rank with confidence."]}, "run_times": {"this_property": ["r²SCAN single point with electric field gradients (8 atoms, 2,916 k-points, spin-polarised): 1.7 min on 16 vCPUs (Intel Xeon).", "r²SCAN single point with electric field gradients on a coarser k-mesh as a check (8 atoms, 1,372 k-points, spin-polarised): 3.5 min on 4 vCPUs (Intel Xeon).", "r²SCAN single point (8 atoms, 864 k-points, spin-polarised): 97 s on 4 vCPUs (AMD EPYC).", "Together these used 48 vCPU-minutes."]}}